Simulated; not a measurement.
{"formula": "Y4GeO8", "space_group": "Pnma", "property": "band gap under pressure", "method": {"name": "r²SCAN, from cells of slightly less and more volume with the shape and atoms relaxed, at 0 K", "program": "dft", "known_error": "In our tests of r²SCAN on nine mostly stiff crystals without moments, the gap's dE/d ln V was on average 1.0 eV from the measured one and its dE/dP 7 meV per GPa, though a soft crystal's error per GPa can be many times that."}, "notes": ["The remaining notes are on the crystal's structure and ground state.", "The gap in r²SCAN is typically 20 to 30% too narrow, by our tests."], "caution": "Some of these results are doubtful; see the notes after them.", "structure": {"cell": {"a": 18.201, "b": 7.098, "c": 5.438}, "sites": [["Y", "4c", 0.0202, 0.25, 0.0251], ["Y", "4c", 0.2157, 0.25, 0.0289], ["Y", "8d", 0.0975, 0.0067, 0.531], ["Ge", "4c", 0.3205, 0.25, 0.491], ["O", "4c", 0.1215, 0.25, 0.2767], ["O", "4c", 0.1214, 0.25, 0.7764], ["O", "4c", 0.3356, 0.25, 0.8132], ["O", "4c", 0.4016, 0.25, 0.3114], ["O", "8d", 0.0095, 0.5258, 0.2575], ["O", "8d", 0.2261, 0.5557, 0.8645]], "relaxed_in": "r²SCAN", "starting_structure": "a guess, made by putting other elements into another crystal's structure, and relaxing or resizing it with learned potentials"}, "values": {"gap_slope_with_pressure_meV_per_GPa": null, "gap_slope_with_log_volume_eV": null, "least_direct_gap_slope_with_log_volume_eV": null, "hydrostatic_bulk_modulus_GPa": 127}, "ground_state": {"method": "r²SCAN", "program": "dft", "energy_above_hull_meV_per_atom": 0, "band_gap_eV": 4.0, "magnetic_order": "none"}, "notes_on_the_results": {"notes": ["With 2% less and more volume (steps of 0.02 in ln V), and the shape and atoms relaxed, the pressure changes by +2.62 and −2.48 GPa, which is a bulk modulus of 127 GPa. Each 1% of volume changes a by 0.60%, b by 0.24% and c by 0.16%.", "The r²SCAN gap changes by +79 meV when squeezed and by −65 meV when stretched. Those make no single slope. The squeezed side alone gives a dE/d ln V of −3.95 eV and the stretched side −3.24, and neither counts as a result.", "The least direct gap changes by +79 meV when squeezed and by −65 meV when stretched. Those make no single slope. The squeezed side alone gives a dE/d ln V of −3.97 eV and the stretched side −3.26, and neither counts as a result."]}, "run_times": {"this_property": ["r²SCAN relaxation in a fixed cell, 8 runs (52 atoms, 60 k-points): from 37 s (3 steps) to 62 s (5 steps) on 16 vCPUs (AMD EPYC), summing to 7.0 min.", "r²SCAN single point with band energies, 3 runs (52 atoms, 16 k-points): from 22 s (bands at 25 k-points) to 29 s (bands at 32 k-points) on 16 vCPUs (AMD EPYC), summing to 77 s.", "Together these used 2.2 vCPU-hours."]}}